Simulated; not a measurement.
{"formula": "Hf4BiAsP2", "space_group": "P-6m2", "property": "Bader charges", "method": {"name": "r²SCAN, with Bader's analysis of the density", "program": "our DFT code", "known_error": "In our tests on over 100 crystals, our DFT code's and VASP's mean charges of an element differed by 0.01 e in the median, and by about 0.3 e at most, in perchlorates, where our DFT code's match a calculation with all the electrons."}, "notes": ["Sites are numbered by element in the order of the structure's list, and are given only where an element's atoms differ by 0.05 e or more.", "A Bader charge is not an oxidation state: in a salt it's usually smaller, and in an alloy it also counts how the atoms share the space.", "Our own script averages the atoms' charges, and gives any maximum of the density on a bond between two like atoms of a non-metal or metalloid to those atoms.", "Electrons between the atoms, as in an electride, count as an atom's unless the density has a maximum there.", "The values leave out spin–orbit coupling."], "values": {"mean_charges_e": {"Hf": 1.66, "Bi": -1.17, "As": -1.52, "P": -1.97}, "charges_of_unlike_sites_e": {"Hf1": 1.73, "Hf2": 1.59}, "mean_basin_volumes_Å3": {"Hf": 14.2, "Bi": 31.4, "As": 25.7, "P": 22.9}}, "structure": {"cell": {"a": 3.767, "c": 12.985}, "sites": [["Hf", "2g", 0, 0, 0.3678], ["Hf", "2h", "1/3", "2/3", 0.1584], ["Bi", "1a", 0, 0, 0], ["As", "1d", "1/3", "2/3", 0.5], ["P", "2i", "2/3", "1/3", 0.2612]], "relaxed_in": "r²SCAN", "starting_structure": "a calculated one from the Open Quantum Materials Database"}, "ground_state": {"method": "r²SCAN", "program": "our DFT code", "energy_above_hull_meV_per_atom": 6, "magnetic_order": "none"}, "run_times": {"this_property": ["Our DFT code, r²SCAN single point with Bader charges (8 atoms, 676 k-points): 36 s on 4 vCPUs (AMD EPYC)."]}}